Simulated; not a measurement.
{"formula": "SrAg2Zn2", "space_group": "I4/mmm", "property": "electric field gradients and quadrupole couplings", "method": {"name": "r²SCAN", "program": "dft", "known_error": "In our tests on 74 crystals, 83 quadrupole couplings of various elements lay typically 10% from the measured ones, and within 25% four times in five, though small ones can be far off."}, "notes": ["The gradients are for atoms at rest. Vzz is the tensor's principal value of largest size. A coupling is the size of eQVzz/h, for the isotope's tabulated quadrupole moment Q (Stone, IAEA, INDC(NDS)-0833, 2021)."], "caution": "Some of these results are doubtful; see the notes after them.", "values": {"sites": {"Sr": {"Vzz_1e21_V_per_m2": -1.12, "asymmetry": 0.0, "isotope": "87Sr", "quadrupole_coupling_size_MHz": 8.29, "highest_NQR_line_MHz": 1.38}, "Ag": {"Vzz_1e21_V_per_m2": 7.36, "asymmetry": 0.0}, "Zn": {"Vzz_1e21_V_per_m2": -0.88, "asymmetry": 0.0, "Vzz_axis": "along c (towards a neighbouring Zn)", "isotope": "67Zn", "quadrupole_coupling_size_MHz": 2.6, "highest_NQR_line_MHz": 0.78}}}, "structure": {"cell": {"a": 4.684, "c": 9.855}, "sites": [["Sr", "2a", 0, 0, 0], ["Ag", "4d", 0, 0.5, 0.25], ["Zn", "4e", 0, 0, 0.3728]], "relaxed_in": "r²SCAN", "starting_structure": "a calculated one from the Open Quantum Materials Database"}, "ground_state": {"method": "r²SCAN", "program": "dft", "energy_above_hull_meV_per_atom": 36, "magnetic_order": "none"}, "notes_on_the_results": {"notes": ["At Sr and Ag, a coarser mesh of k-points may change the gradient by up to a quarter, or by 0.04 × 10²¹ V/m² where it is small."]}, "run_times": {"this_property": ["r²SCAN single point with electric field gradients, 2 runs (5 atoms): 18 s (2,025 k-points) and 30 s (3,888 k-points) on 4 vCPUs (AMD EPYC)."]}}